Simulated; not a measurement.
{"formula": "KTlSiF6", "space_group": "P312", "property": "refractive index and optical absorption", "method": {"name": "r²SCAN by independent particles, moved to HSE06's gap, without excitons, local fields, phonons or spin–orbit coupling", "program": "dft", "known_error": "In our tests on 54 crystals with direct gaps over 1.2 eV, it missed the refractive index measured below the gap by 3% on average, while Abbe numbers were about a quarter too high, and absorption near the edge was often only half the measured."}, "notes": ["If p, d or f levels of Tl form a band edge, spin–orbit coupling mixes them, which can shrink the spread between polarisations.", "The onsets share the error of HSE06's gap. In our tests on ten halides of Tl or Pb, HSE06 without spin–orbit coupling missed the measured gap by 0.3 eV on average, either way.", "In our tests on five halides of Tl or Pb, HSE06's gap with the coupling was 0.4 to 1.0 eV narrower than the measured one.", "The remaining notes are on the crystal's structure and ground state.", "Without spin–orbit coupling, the gap in r²SCAN of a halide of Tl or Pb is typically about 10% too narrow.", "With spin–orbit coupling a gap in r²SCAN is usually too narrow, so it needn't be nearer the real one than the gap without."], "caution": "Some of these results are doubtful; see the notes after them.", "structure": {"cell": {"a": 6.036, "c": 5.075}, "sites": [["K", "1a", 0, 0, 0], ["Tl", "1d", "1/3", "2/3", 0.5], ["Si", "1e", "2/3", "1/3", 0], ["F", "6l", 0.4367, 0.102, 0.8075]], "relaxed_in": "r²SCAN", "starting_structure": "a calculated one from the Alexandria database"}, "values": {"refractive_index_at_long_wavelengths": 1.46, "electronic_permittivity": 2.14, "refractive_index_at_589_nm": 1.48, "refractive_index_at_589_nm_by_polarisation": {"across c": 1.48, "along c": 1.47}, "birefringence_at_long_wavelengths": 0.008, "birefringence_at_589_nm": 0.008, "abbe_number": 53, "onset_of_direct_absorption_at_1_per_μm_eV": 6.76, "onset_above_band_gap_eV": 0.02, "onset_of_direct_absorption_at_10_per_μm_eV": 7.21, "direct_absorption_at_589_nm_per_μm": 0, "efficiency_of_an_ideal_solar_cell_0.5_μm_thick_by_direct_absorption_percent": 0.0}, "ground_state": {"method": "r²SCAN", "program": "dft", "energy_above_hull_meV_per_atom": 66, "magnetic_order": "none"}, "notes_on_the_results": {"notes": ["Every transition is moved up by 0.88 eV, which makes the least direct gap 6.74 eV, as in HSE06. That is also its band gap.", "The transition across r²SCAN's least direct gap, at A, is allowed: its Kane energy 2|p|²/m is 2.17 eV, as a mean over polarisations (0.00 across c and 6.5 along c).", "Some polarisation reaches 1 per μm at 6.74 eV, and at 7.17 eV all of them do, a spread of 0.44 eV. By axis, it is first reached at 7.17 eV across c and 6.74 eV along c.", "Up to 14 eV, the mean ε₂, smoothed by 0.1 eV, has peaks of 2.3 at 7.6 eV, 3.4 at 8.4 eV, 0.86 at 10.9 eV and 0.68 at 12.8 eV.", "Spin–orbit coupling, which is left out, narrows the least direct gap by 0.32 eV, and may move the onsets by as much."]}, "run_times": {"this_property": ["HSE06 single point with band energies (9 atoms, 36 k-points, bands at 3 k-points): 16 s on 16 vCPUs (AMD EPYC).", "r²SCAN single point with independent-particle optics (9 atoms, 150 k-points, 69 bands, k·p interpolation between the k-points): 26 s on 4 vCPUs (Intel Xeon).", "r²SCAN single point with independent-particle optics (9 atoms, 150 k-points, 1 k-point for the optics, 22 empty bands): 18 s on 4 vCPUs (Intel Xeon).", "Together these used 7.2 vCPU-minutes."]}}